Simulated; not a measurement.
{"formula": "Li4RhNbO6", "space_group": "C2", "property": "effective masses", "method": {"name": "r²SCAN without spin–orbit coupling or phonons, as the bare bands' conductivity masses, averaged over each edge's carriers at 300 K", "program": "The DFT code and BoltzTraP2 26.3.1"}, "notes": ["A carrier's mass is the harmonic mean over directions.", "The distance to the next band is the least at one k-point, among the states within 0.1 eV of the edge.", "Coordinates of k are in the reciprocal axes of the conventional cell.", "The remaining notes are on the crystal's structure and ground state.", "In our tests on compounds of Rh, Ir, Pd, Pt or Au with oxygen or a halogen, the gap in r²SCAN was typically 30 to 50% narrower than HSE06's, which may itself be too wide."], "caution": "Some of these results are doubtful; see the notes after them.", "values": {"electron_mass_mₑ": 4.3, "electron_masses_by_direction_mₑ": {"at 7° from a": 3.0, "along b": 4.8, "at 7° from the normal to the ab plane": 6.5}, "electron_density_of_states_mass_mₑ": 13, "effective_density_of_conduction_states_at_300_K_per_cm3": 1.2e+21, "conduction_bottom_at": "near k = (0.19, 0.64, −0.41)", "distance_to_the_next_conduction_band_eV": 0.03, "hole_mass_mₑ": 4.4, "hole_masses_by_direction_mₑ": {"at 2° from [101]": 3.8, "along [10−1]": 4.0, "along b": 5.9}, "hole_density_of_states_mass_mₑ": 4.8, "effective_density_of_valence_states_at_300_K_per_cm3": 2.7e+20, "valence_top_at": "zone-boundary point k = (0, 1, 0)", "distance_to_the_next_valence_band_eV": 0.12}, "structure": {"cell": {"a": 5.071, "b": 8.793, "c": 5.157, "beta": 108.88}, "sites": [["Li", "2a", 0, 0, 0], ["Li", "2a", 0, 0.3152, 0], ["Li", "2a", 0, 0.6741, 0], ["Li", "2b", 0, 0.1616, 0.5], ["Rh", "2b", 0, 0.8291, 0.5], ["Nb", "2b", 0, 0.4955, 0.5], ["O", "4c", 0.2371, 0.6579, 0.739], ["O", "4c", 0.2429, 0.336, 0.7383], ["O", "4c", 0.2447, 0.4938, 0.2642]], "relaxed_in": "r²SCAN", "starting_structure": "a calculated one from the Open Quantum Materials Database"}, "ground_state": {"method": "r²SCAN", "program": "dft", "energy_above_hull_meV_per_atom": 14, "magnetic_order": "none"}, "notes_on_the_results": {"on_the_method": {"known_error": "We have no test on bands as narrow as its electrons' and holes', whose masses depend strongly on the functional, and whose real carriers often hop as small polarons."}}, "run_times": {"this_property": ["r²SCAN single point with band energies, 4 runs (12 atoms, 100 k-points): from 7 s (bands at 150 k-points) to 14 s (bands at 320 k-points) on 16 vCPUs, summing to 42 s.", "r²SCAN single point with band energies, 2 runs (12 atoms, 100 k-points): 5 s (bands at 1 k-point) and 7 s (bands at 48 k-points) on 4 vCPUs (AMD EPYC).", "BoltzTraP2, band interpolation and Boltzmann transport (12 atoms, 5 bands, 443 irreducible k-points): 14 s on 4 vCPUs (AMD EPYC).", "Together these used 13 vCPU-minutes."]}}